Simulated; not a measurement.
{"conductor": "Au (fcc)", "grain_boundary": "asymmetric 52.2° boundary (3 -4 0)/(2 -11 10) (Σ75)", "series": ["Asymmetric high-angle grain boundaries in Au (fcc)", "The asymmetric 52.2° boundary (3 -4 0)/(2 -11 10) (Σ75) in cubic conductors"], "method_of_the_energies": "Plane-wave PAW DFT in our DFT code, at 0 K, without vibrations or spin–orbit coupling. The periodic cell has 229 atoms, and two boundaries about 16 Å apart, which an inversion makes alike. r²SCAN relaxed its atoms (to 0.015 eV/Å, on a coarser mesh, and without the program's test for saddles) and its third vector. The energies are single points on a mesh of 72 k-points in the whole zone, in 2 layers along the normal, with a Gaussian smearing of 0.15 eV extrapolated to none, and with the search for lower electronic states on. Those in PBEsol and RPBE are on r²SCAN's structures, scaled evenly to each method's own bulk volume. The plane waves fade out smoothly around 450 eV in r²SCAN, 450 eV in PBEsol and 450 eV in RPBE. The boundary's energy is the excess over the perfect crystal, on the same k-points in the plane, so that much of their error cancels.", "method_of_the_resistance": "Landauer transmission at zero bias between two semi-infinite perfect crystals, from plane-wave PAW DFT in our DFT code, in r²SCAN, PBEsol, LAK (the meta-GGA of Lebeda, Aschebrock and Kümmel) and PBEsol+SOC (with spin–orbit coupling), all on one structure. The junction's potential comes from a slab of 333 atoms, with about 15 Å or more of each crystal, k-points that span 38 Å or more, a Gaussian smearing of 0.1 eV and no search for lower electronic states. Each crystal's potential comes from a bulk run of its own. The plane waves fade out smoothly around 420 eV in r²SCAN, 330 eV in PBEsol, 570 eV in LAK and 330 eV in PBEsol+SOC. The conductance per area, G, is averaged over the electrons' energies at 300 K, with the atoms at rest, and is summed over 42 inequivalent k-points in r²SCAN, on a fixed mesh of 10×8. With G₁ and G₂ the perfect crystals' ballistic conductances, the specific resistance is 1/G − (1/G₁ + 1/G₂)/2, a formula that takes the arriving electrons' directions to be randomised. 1 fΩ m² is 10⁻¹⁵ Ω m². The junction is one boundary of the periodic cell, cut midway to the next on each side, and not relaxed again. The program's second, refined self-consistent run was left out.", "structure_found_by": "Learned potentials only proposed the structures. 2 independent searches, and one more from their best, made 2,335 trials on the learned NEP89 and PET-MAD-XS, many with annealing, that varied the grains' slide and the boundary's number of atoms. The learned PET-MAD ranked the best. r²SCAN relaxed 5 candidates, and this is the lowest that ended soundly, as the relaxation's mesh ranked them. No larger repeat was tried, and the search kept the boundary to a layer about 10 Å thick.", "tests": "These tests began from our usual meshes, which have a single layer of k-points along the normal. We tested one randomly drawn high-angle boundary in each of nine conductors, in r²SCAN. Grains about 1.7 times as thick changed the energy by at most 3%. Outside MoSi2, they changed the resistance by 4% in Cu and by under 2% in the rest. In six, 18 Å of each crystal in place of 11, and a finer sum over k-points, each changed the resistance by under 1%. MoSi2's changed by 7% with a longer slab and by 2% with a finer sum. Searches twice as long, from other seeds, changed the energy by at most 1.9% for eight boundaries in elemental metals and eight in compounds, but two of their resistances by 5 and 9%. For one boundary each in CoAl, RhAl, IrAl, NiSi and NiSi2, 22 Å of each crystal in place of 15 changed the resistance by at most 0.4%, though a crystal's potential had strayed by up to 0.5 eV. On 15 ordered grain boundaries in 11 conductors, 25 Å of each crystal in the slab changed the resistance by at most 0.5%. As a second code, SIESTA with TBtrans repeated 21 of our smaller general boundaries and faults in PBEsol, on the same structures and by the same formula. Of those, 9 had guests, and all were drawn at random. Our DFT code's whole resistance differed from SIESTA's by a median 0.9%, and by at most 19%.", "lab_check": "This method missed its lab check. As a share of what measured polycrystals show for each boundary crossed, which is itself uncertain by up to twofold, the median resistance of three to five clean general boundaries was about 110% in Al, 30% in Cu and 30% in Ni. Against less certain measurements it was about 110% in Ag, 50% in Au and 90% in Mo. In Zn the search gave too few boundaries to compare. Earlier studies by this method missed too, as real boundaries in bulk metals resisted more than the calculated ones. These energies haven't been compared with measurements.", "geometry": {"chosen": "At random, from the boundaries with unlike planes on the two sides that fit a small periodic cell, are turned by over 15° and lie over 10° from a symmetric one, leaving out those near Σ3 to Σ11. It stands for a general boundary, but isn't a draw from a real film's.", "lower grain": {"plane": "(3 -4 0)", "along_x": "[4 3 1]"}, "upper grain": {"plane": "(2 -11 10)", "along_x": "[5 0 -1]"}, "disorientation_deg": 52.2, "that_smallest_equivalent_rotation's_axis_from_the_boundary's_normal_deg": 90, "sigma": 75, "largest_strain_of_either_grain_in_the_plane_percent": 0.0, "r²SCAN_lattice_constants_A": [4.124, 4.124, 4.124]}, "doubts": ["Some of these results are doubtful; see the notes after them."], "energy_J_m2": {"r²SCAN": 0.38, "PBEsol": 0.52, "RPBE": 0.32}, "resistance": {"r²SCAN": {"specific_resistance_fOhm_m2": 0.245, "conductance_per_fOhm_m2": 0.7365, "perfect_crystal's_ballistic_conductance_per_fOhm_m2": {"lower grain": 0.902, "upper grain": 0.896}, "percent_of_channels_reflected": {"lower grain": 18.3, "upper grain": 17.8}, "percent_that_must_reflect_for_want_of_a_channel_at_the_same_wavevector_of_this_cell": {"lower grain": 3.0, "upper grain": 2.0}, "change_in_the_resistance_on_every_other_k_point_percent": 4.0}, "PBEsol": {"specific_resistance_fOhm_m2": 0.269, "conductance_per_fOhm_m2": 0.7222, "perfect_crystal's_ballistic_conductance_per_fOhm_m2": 0.896, "percent_of_channels_reflected": 19.4, "percent_that_must_reflect_for_want_of_a_channel_at_the_same_wavevector_of_this_cell": 3.0, "change_in_the_resistance_on_every_other_k_point_percent": 3.8}, "LAK": {"specific_resistance_fOhm_m2": 0.226, "conductance_per_fOhm_m2": 0.7479, "perfect_crystal's_ballistic_conductance_per_fOhm_m2": 0.9, "percent_of_channels_reflected": 16.9, "percent_that_must_reflect_for_want_of_a_channel_at_the_same_wavevector_of_this_cell": 3.0, "change_in_the_resistance_on_every_other_k_point_percent": 1.6}, "PBEsol+SOC": {"specific_resistance_fOhm_m2": 0.301, "conductance_per_fOhm_m2": 0.7047, "perfect_crystal's_ballistic_conductance_per_fOhm_m2": 0.894, "percent_of_channels_reflected": 21.2, "percent_that_must_reflect_for_want_of_a_channel_at_the_same_wavevector_of_this_cell": 3.0, "change_in_the_resistance_on_every_other_k_point_percent": 0.1}}, "its_range_across_methods_as_percent_of_their_mean": 28.6, "resistivity_that_one_such_boundary_across_a_line_every_10_nm_would_add_uOhm_cm": {"r²SCAN": 2.45, "PBEsol": 2.69, "LAK": 2.26, "PBEsol+SOC": 3.01}, "resistance_over_that_of_a_wall_that_scatters_every_electron_at_random": {"r²SCAN": 0.22, "PBEsol": 0.24, "LAK": 0.2, "PBEsol+SOC": 0.27}, "copper_by_the_same_methods": {"of": "the same boundary", "specific_resistance_fOhm_m2": {"r²SCAN": 0.196, "PBEsol": 0.195, "LAK": 0.202}, "this_one's_over_that": {"r²SCAN": 1.2, "PBEsol": 1.4, "LAK": 1.1}}, "the_boundary": {"about": "In r²SCAN, against the perfect crystal with as many atoms. An atom is disturbed if its dozen or so nearest neighbours lie, as a root mean square, over 0.29 Å from their places on either side.", "repeat's_area_A2": 127.6, "excess_volume_A3_per_A2": 0.33, "disturbed_atoms_per_nm2": 31.4, "thickness_of_their_layer_A": 8.1, "change_in_pairs_within_3.52_A_per_nm2": {"Au–Au": -16.5}, "shortest_distances_A": {"Au–Au": {"here": 2.68, "in_the_bulk": 2.92}}, "roomiest_hole's_distance_to_its_atoms_A": {"here": 2.32, "in_the_bulk": 2.06}}, "structure": {"repeat_in_the_plane_A": [[10.5154, 0.0, 0.0], [2.4266, 12.1332, 0.0]], "lower_crystal": {"fills_the_heights_below_A": -0.206, "vectors_A": [[0.8089, 4.0444, 0.0], [-9.7065, 4.0444, 0.0], [-2.8311, 0.5662, 0.4124]], "atoms_A": [["Au", 10.92, 2.022, 0.0]]}, "atoms_between_A": [["Au", 2.026, 10.118, -0.005], ["Au", 1.213, 6.067, 0.0], ["Au", 0.401, 2.015, 0.005], ["Au", 8.902, 6.634, 0.382], ["Au", 9.71, 10.686, 0.395], ["Au", 8.074, 2.574, 0.397], ["Au", 6.056, 7.196, 0.827], ["Au", 6.886, 11.258, 0.839], ["Au", 5.251, 3.148, 0.845], ["Au", 3.24, 7.772, 1.233], ["Au", 4.048, 11.82, 1.242], ["Au", 2.417, 3.706, 1.272], ["Au", 10.926, 8.332, 1.626], ["Au", 10.098, 4.255, 1.648], ["Au", 9.307, 0.258, 1.65], ["Au", 8.083, 8.909, 2.01], ["Au", 7.258, 4.831, 2.044], ["Au", 6.471, 0.819, 2.089], ["Au", 3.649, 1.378, 2.49], ["Au", 5.283, 9.498, 2.495], ["Au", 4.422, 5.39, 2.511], ["Au", 1.6, 5.954, 2.873], ["Au", 2.44, 10.055, 2.879], ["Au", 0.809, 1.934, 2.93], ["Au", 9.291, 6.512, 3.236], ["Au", 10.119, 10.621, 3.253], ["Au", 8.46, 2.494, 3.316], ["Au", 6.439, 7.095, 3.681], ["Au", 5.634, 3.058, 3.756], ["Au", 7.336, 11.207, 3.778], ["Au", 3.637, 7.703, 4.065], ["Au", 4.502, 11.784, 4.154], ["Au", 2.792, 3.569, 4.219], ["Au", 11.355, 8.237, 4.513], ["Au", 9.677, 0.196, 4.536], ["Au", 10.496, 4.14, 4.557], ["Au", 8.474, 8.782, 4.802], ["Au", 7.618, 4.749, 4.91], ["Au", 6.88, 0.791, 5.131], ["Au", 5.71, 9.468, 5.355], ["Au", 4.065, 1.285, 5.412], ["Au", 4.758, 5.282, 5.433], ["Au", 1.984, 5.911, 5.698], ["Au", 2.946, 10.113, 5.727], ["Au", 1.164, 1.706, 5.938], ["Au", 10.488, 10.436, 6.048], ["Au", 9.716, 6.445, 6.066], ["Au", 8.88, 2.454, 6.263], ["Au", 6.748, 6.99, 6.572], ["Au", 7.749, 11.202, 6.73], ["Au", 5.93, 3.103, 6.736], ["Au", 4.033, 7.684, 6.823], ["Au", 3.126, 3.284, 7.192], ["Au", 9.829, 0.025, 7.401], ["Au", 10.866, 4.223, 7.497], ["Au", 8.735, 8.611, 7.536], ["Au", 8.07, 4.713, 7.716], ["Au", 12.189, 8.896, 7.815], ["Au", 3.045, 0.407, 7.834], ["Au", 5.943, 9.556, 8.146], ["Au", 7.271, 1.266, 8.297], ["Au", 2.696, 5.707, 8.367], ["Au", 5.476, 5.408, 8.594], ["Au", 10.582, 6.846, 8.734], ["Au", 10.113, 10.607, 8.809], ["Au", 0.862, 1.888, 8.869], ["Au", 3.56, 10.915, 9.107], ["Au", 4.816, 2.517, 9.32], ["Au", 3.931, 8.054, 9.515], ["Au", 7.603, 11.711, 9.564], ["Au", 8.952, 3.131, 9.85], ["Au", 8.367, 5.981, 10.091], ["Au", 7.967, 8.82, 10.1], ["Au", 9.326, 0.261, 10.2], ["Au", 2.423, 3.726, 10.403], ["Au", 12.039, 9.405, 10.559], ["Au", 2.787, 0.76, 10.67], ["Au", 1.91, 6.541, 10.818], ["Au", 5.551, 10.001, 10.969], ["Au", 6.392, 4.206, 11.008], ["Au", 5.954, 7.033, 11.081], ["Au", 6.822, 1.388, 11.145], ["Au", 9.631, 10.665, 11.562], ["Au", 10.449, 4.801, 11.67], ["Au", 10.013, 7.733, 11.715], ["Au", 0.405, 2.018, 11.745], ["Au", 3.179, 11.245, 12.032], ["Au", 4.389, 2.556, 12.245], ["Au", 4.011, 5.385, 12.26], ["Au", 3.597, 8.319, 12.329], ["Au", 7.199, 11.815, 12.494], ["Au", 8.423, 3.154, 12.824], ["Au", 7.57, 8.918, 12.855], ["Au", 8.008, 6.031, 12.908], ["Au", 8.852, 0.313, 13.055], ["Au", 11.65, 9.536, 13.367], ["Au", 1.979, 3.782, 13.434], ["Au", 1.528, 6.647, 13.566], ["Au", 2.384, 0.902, 13.575], ["Au", 5.18, 10.142, 13.862], ["Au", 6.006, 4.322, 13.997], ["Au", 5.586, 7.198, 14.033], ["Au", 6.406, 1.465, 14.074], ["Au", 9.22, 10.73, 14.387], ["Au", 10.037, 4.935, 14.615], ["Au", 9.616, 7.833, 14.614], ["Au", 10.475, 2.088, 14.648], ["Au", 2.771, 11.337, 14.902], ["Au", 3.17, 8.436, 15.172], ["Au", 3.991, 2.676, 15.199], ["Au", 3.581, 5.543, 15.217], ["Au", 6.812, 11.918, 15.404], ["Au", 7.184, 9.012, 15.691], ["Au", 8.028, 3.251, 15.745], ["Au", 7.609, 6.123, 15.787], ["Au", 8.436, 0.381, 15.928]], "upper_crystal": {"fills_the_heights_above_A": 16.074, "vectors_A": [[10.5154, 0.0, 0.0], [2.4266, 12.1332, 0.0], [0.4044, -2.885, 0.1375]], "atoms_A": [["Au", 0.742, 9.625, 16.143]]}}, "notes_on_the_results": {"doubts": ["In PBEsol and PBEsol+SOC: a crystal's potential in the slab strays from its bulk's by over 0.15 eV somewhere, so the slab may be too short."]}, "run_times": ["r²SCAN relaxation of the bulk, in our DFT code (1 atoms): 7 s on 16 vCPUs (AMD EPYC).", "search for the boundary's low forms, on the learned potentials NEP89, PET-MAD-XS and PET-MAD, 3 runs: 1,866 to 2,025 s each on 32 vCPUs (AMD EPYC, Intel Xeon).", "r²SCAN relaxation of a form of the boundary, in our DFT code, 5 runs (222 to 229 atoms): 38 to 66 s each on one H100.", "r²SCAN single points of the grains' perfect crystals, in our DFT code, 2 runs (1 atoms): 10 to 14 s each on one H100.", "r²SCAN single point of the bicrystal, in our DFT code (229 atoms): 145 s on one H100.", "PBEsol relaxation of the bulk, in our DFT code (1 atoms): 6 s on one H200.", "PBEsol single point of the bicrystal, in our DFT code (229 atoms): 92 s on one H100.", "PBEsol single points of the grains' perfect crystals, in our DFT code (1 atoms): 15 s on one H100.", "RPBE relaxation of the bulk, in our DFT code (1 atoms): 7 s on one H200.", "RPBE single point of the bicrystal, in our DFT code (229 atoms): 89 s on one H100.", "RPBE single points of the grains' perfect crystals, in our DFT code (1 atoms): 18 s on one H100.", "r²SCAN transmission in our DFT code (333 atoms): 194 s on one H100.", "PBEsol transmission in our DFT code (333 atoms): 178 s on one H100.", "LAK transmission in our DFT code (333 atoms): 556 s on one H100.", "PBEsol+SOC transmission in our DFT code (333 atoms): 1,238 s on one H100."]}